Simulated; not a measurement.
{"formula": "Sr5Al5Sn", "space_group": "P-6m2", "property": "Bader charges", "method": {"name": "r²SCAN, with Bader's analysis of the density", "program": "our DFT code", "known_error": "In our tests on over 100 crystals, our DFT code's and VASP's mean charges of an element differed by 0.01 e in the median, and by about 0.3 e at most, in perchlorates, where our DFT code's match a calculation with all the electrons."}, "notes": ["Sites are numbered by element in the order of the structure's list, and are given only where an element's atoms differ by 0.05 e or more.", "A Bader charge is not an oxidation state: in a salt it's usually smaller, and in an alloy it also counts how the atoms share the space.", "Our own script averages the atoms' charges, and gives any maximum of the density on a bond between two like atoms of a non-metal or metalloid to those atoms.", "Electrons between the atoms, as in an electride, count as an atom's unless the density has a maximum there.", "The values leave out spin–orbit coupling."], "values": {"mean_charges_e": {"Sr": 1.25, "Al": -0.78, "Sn": -2.35}, "charges_of_unlike_sites_e": {"Al1": -1.11, "Al2": -0.56}, "mean_basin_volumes_Å3": {"Sr": 22.3, "Al": 28.9, "Sn": 62.0}}, "structure": {"cell": {"a": 5.82, "c": 10.836}, "sites": [["Sr", "1a", 0, 0, 0], ["Sr", "2h", "1/3", "2/3", 0.3265], ["Sr", "2i", "2/3", "1/3", 0.1946], ["Al", "2g", 0, 0, 0.3087], ["Al", "3k", 0.8274, 0.1726, 0.5], ["Sn", "1c", "1/3", "2/3", 0]], "relaxed_in": "r²SCAN", "starting_structure": "a calculated one, made by putting other elements into a structure from the Materials Project or the Crystallography Open Database and relaxing it with the learned potential PET-OMat"}, "ground_state": {"method": "r²SCAN", "program": "our DFT code", "energy_above_hull_meV_per_atom": 2, "magnetic_order": "none"}, "run_times": {"this_property": ["Our DFT code, r²SCAN single point with Bader charges (11 atoms, 405 k-points): 41 s on 4 vCPUs (AMD EPYC)."]}}